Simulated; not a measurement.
{"formula": "LiCuVO4", "space_group": "Imma", "property": "relaxed structure and ground state", "method": {"name": "r²SCAN+D3", "program": "dft", "in_general": "The crystal is relaxed with density functional theory in a plane-wave PAW code, using r²SCAN+D3, with spin. That is r²SCAN, a meta-GGA functional, with the D3(BJ) correction for dispersion forces. DFT starts from a learned potential's guess (PET-MAD or PET-OMat) where that lies near the starting structure, and from the starting structure too where the guess goes far. A few collinear magnetic orders are tried wherever a moment survives, and the relaxation keeps the starting symmetry unless such an order lowers it. All this is at 0 K, for perfectly ordered crystals, without zero-point energy, spin–orbit coupling or a Hubbard U. D3 adds an attraction between pairs of atoms, whose strength goes by their elements and their numbers of neighbours. It is used with Becke–Johnson damping and without its three-body term. D4 has one, but its pair terms differ too, since they depend on charges and have other fitted numbers. In the binding between layers, chains or molecules, that difference outweighed the triples in about half of 38 crystals that we compared. For some elements the pairs' strength can change abruptly with the number of neighbours, which put steps of up to 75 meV per atom in the energies of their measured crystals as we scaled the cells. Such steps turned up with Cr, Mn, Fe, Co, Ni, Ge, Mo, Tc, Ru, Pd, In, Sn, W, Re, Tl and Pb, though seldom with some of them."}, "values": {"volume_Å3_per_atom": 9.95, "density_g_per_cm3": 4.42, "formation_energy_eV_per_atom": -2.036, "band_gap_eV": 0.98, "least_direct_gap_eV": 1.0, "magnetic_order": "antiferromagnetic", "net_spin_moment_μB_per_formula_unit": 0.0, "largest_atomic_spin_moment_μB": 0.67}, "structure": {"cell": {"a": 5.629, "b": 5.724, "c": 8.646}, "sites": [["Li", "4c", 0.25, 0.25, 0.25], ["Cu", "4a", 0, 0, 0], ["V", "4e", 0, 0.25, 0.6162], ["O", "8h", 0, 0.0132, 0.7283], ["O", "8i", 0.2369, 0.25, 0.0004]], "relaxed_in": "r²SCAN+D3", "starting_structure": "a measured one from the Crystallography Open Database", "before_relaxation": {"space_group": "Imma", "cell": {"a": 5.662, "b": 5.809, "c": 8.758}, "sites": [["Li", "4c", 0.25, 0.25, 0.25], ["Cu", "4a", 0, 0, 0], ["V", "4e", 0, 0.25, 0.614], ["O", "8h", 0, 0.0164, 0.7252], ["O", "8i", 0.2352, 0.25, 0.0007]]}}, "measured": ["Measured at an unlisted temperature: a = 5.662 Å, b = 5.809 Å and c = 8.758 Å (Acta Crystallographica C 45, 1205, 1989; COD 1000251). The relaxed volume is 3.3% smaller. In the measured cell, the relaxed fractional coordinates put every atom within 0.04 Å of its measured place."], "notes_on_the_results": {"notes": ["Relaxed LiCuVO₄: space group Imma, 14 atoms in the primitive cell, 9.95 Å³ per atom, 4.42 g/cm³", "Neighbours: Li has 6 O (4 at 2.07 and 2 at 2.16 Å) [LiO₆ octahedron, angles 86 to 94°]. Cu has 6 O (4 at 1.96 and 2 at 2.35 Å) [CuO₆ octahedron, uneven bonds, angles 86 to 94°]. V has 4 O (2 at 1.67 and 2 at 1.79 Å) [VO₄ tetrahedron]. O1 has 1 V at 1.67 Å, 2 Li at 2.07 Å and 1 Cu at 2.35 Å. O2 has 1 V at 1.79 Å, 2 Cu at 1.96 Å and 1 Li at 2.16 Å. The shortest Li–Li distance is 2.81 Å, Cu–Cu 2.86 Å, Li–Cu 2.95 Å, Cu–V 3.31 Å, Li–V 3.39 Å and V–V 3.50 Å.", "Formation energy: −2.036 eV per atom, from bcc Li (space group Im-3m), fcc Cu (space group Fm-3m), bcc V (space group Im-3m) and O₂ molecules.", "Magnetism: antiferromagnetic, with no net moment. Spins are opposed in half of the Cu–Cu pairs at 2.86 Å. The spins form (011) layers 2.4 Å apart, two up and two down. The moments within atomic spheres, whose radii are about 0.4 of each atom's shortest bond and so grow with it, are Cu ±0.67; O2 ±0.12 and 0.00 μB.", "This is the lowest state found from nine collinear starts. On the structure relaxed from parallel spins, rougher runs with fewer k-points give the states these energies in meV per Cu, by the share of Cu–Cu pairs that are opposed: this order (half at 2.86 Å, half at 5.16 Å and none at 5.63 Å), −3.2; half at 2.86 Å, half at 5.16 Å and all at 5.63 Å, −3.1; parallel, 0; none at 2.86 Å, half at 5.16 Å and all at 5.63 Å, +0.2; all at 2.86 Å, half at 5.16 Å and all at 5.63 Å, +8.7. With the full k-points, and relaxed only where that promised a gain, this state lies 3.2 meV per Cu below parallel spins. Relaxing this order promised next to no gain, so its structure is the one to which the parallel start relaxed. The list leaves out further states, from +0.6 up.", "Band gap (r²SCAN+D3): 0.98 eV, indirect. The least direct gap is 1.00 eV. That is in the zone of the magnetic cell, which is twice as large as the crystal's primitive cell and folds its bands."]}, "run_times": {"this_calculation": ["r²SCAN+D3 single point, 8 runs: from 7 s (14 atoms, 72 k-points, light settings) to 14 s (28 atoms, 36 k-points, spin-polarised, light settings) on 4 vCPUs (AMD EPYC), summing to 90 s.", "r²SCAN+D3 single point, 9 runs (spin-polarised): from 7 s (28 atoms, 64 k-points, light settings) to 23 s (28 atoms, 192 k-points) on 16 vCPUs, summing to 1.8 min.", "r²SCAN+D3 relaxation (14 atoms, 5×5×5 k-mesh, spin-polarised, 8 steps): 11 s on 16 vCPUs (Intel Xeon).", "r²SCAN+D3 single point with band energies, 2 runs (28 atoms, 192 k-points, spin-polarised): 39 s (bands at 21 k-points) and 64 s (bands at 154 k-points) on 16 vCPUs (AMD EPYC).", "s-dftd3, D3 dispersion energies at several volumes (14 atoms): 1 s on 4 vCPUs (AMD EPYC).", "Together these used 65 vCPU-minutes."]}}